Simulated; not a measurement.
{"formula": "Tl3In3CrBr8", "space_group": "C2/m", "property": "magnetic ground state among collinear orders", "method": {"name": "r²SCAN+U+rVV10 (U = 1 eV on Cr)", "program": "dft", "known_error": "On oxides and halides with a U in our tests, it told rightly whether a magnet has a net moment or is an antiferromagnet in 158 of 184, missed measured ordered moments by 0.3 μB on average, and gave an order to 10 of 11 that really have none. Its competing phases and elements may have used any of our builds. Put on one zero, their energies agreed within 0.13 meV per atom in nine of ten, but about one magnetic run in fifty ended in another state."}, "notes": ["The moments are spins alone, and a site's is that within a sphere whose radius is about 0.4 of its atom's shortest bond.", "The values with spin–orbit coupling rest on a further run, with no atom moved and the spins started along c. All the others leave it out.", "In our tests on five chlorides and bromides, the gap in r²SCAN with a U was up to 1.5 eV too narrow.", "With a U, an order of the d orbitals can distort a crystal far more than it really does."], "caution": "Some of these results are doubtful; see the notes after them.", "structure": {"cell": {"a": 15.941, "b": 9.17, "c": 9.192, "beta": 125.2}, "sites": [["Tl", "2a", 0, 0, 0], ["Tl", "4f", 0.25, 0.25, 0.5], ["In", "2d", 0, 0.5, 0.5], ["In", "4e", 0.25, 0.25, 0], ["Cr", "2c", 0, 0, 0.5], ["Br", "4i", 0.2326, 0, 0.7351], ["Br", "4i", 0.2511, 0, 0.2493], ["Br", "8j", 0.0003, 0.2003, 0.6996]], "relaxed_in": "r²SCAN+U+rVV10 (U = 1 eV on Cr)", "starting_structure": "a calculated one from the Alexandria database"}, "values": {"magnetic_order": "antiferromagnetic", "kind_of_order_is_decided_in_this_method": false, "net_moment_μB_per_formula_unit": 0.0, "site_moments_μB": {"Cr": [3.6, -3.6]}, "with_spin_orbit": {"sizes_of_spin_moments_μB": {"Cr": 3.6}}, "without_it_on_the_same_k_points": {"sizes_of_spin_moments_μB": {"Cr": 3.6}}, "list_of_orders": [{"order": "the ground state's order (spins opposed in all of the Cr–Cr pairs at 9.17 Å and 2/3 at 9.19 Å)", "energy_meV_per_magnetic_atom": -0.4}, {"order": "spins opposed in all of the Cr–Cr pairs at 9.17 Å and 1/3 at 9.19 Å", "energy_meV_per_magnetic_atom": -0.2}, {"order": "spins opposed in none of the Cr–Cr pairs at 9.17 Å and 1/3 at 9.19 Å", "energy_meV_per_magnetic_atom": -0.1}, {"order": "spins opposed in none of the Cr–Cr pairs at 9.17 Å and all at 9.19 Å", "energy_meV_per_magnetic_atom": -0.1}, {"order": "parallel spins", "energy_meV_per_magnetic_atom": 0}]}, "ground_state": {"method": "r²SCAN+U+rVV10", "program": "dft", "energy_above_hull_meV_per_atom": 80}, "notes_on_the_results": {"notes": ["By their coarse meshes of k-points, the list's energies can be several meV off.", "The crystal's relaxation began in space group R-3m with 15 atoms in the primitive cell, and didn't keep that symmetry.", "The magnetic order is undecided, since the lowest states are too close to rank with confidence. One of them has a net moment of 4.0 μB per formula unit, and the values are for another. Spins are opposed in all of the Cr–Cr pairs at 9.17 Å and in 3/5 at 9.19 Å. The spins form alternating (−1 1 1) layers, 6.5 Å apart. With its spins parallel, the net moment is 4.00 μB per formula unit, which counts the spin outside the spheres too. The spins lie 9.2 Å or more apart and hardly couple, so they would be paramagnetic at all but the lowest temperatures.", "This is the lowest state found from six collinear starts. The list's distances and energies, per Cr, are from rougher runs with fewer k-points, on the structure relaxed from parallel spins. With the full k-points, and relaxed only where that promised a gain, this state lies 0.3 meV per Cr below parallel spins. Relaxing this order promised next to no gain, so its structure is the one to which the parallel start relaxed. The gap depends on the order: in r²SCAN+U+rVV10 and on the same k-points, another state, with a net moment of 4.0 μB per formula unit, has a gap that is 0.20 eV narrower. The list leaves out further states, from +0.3 up.", "The electrons with a U may settle in several states, and this is the lowest that a search found in this cell. The orbitals with a U have less symmetry than the starting structure, and the atoms were free to follow. A run that starts from free atoms' orbitals, with high parallel spins, ends instead in a metal. That lies 12 meV per atom above the lowest state that a search of the orbitals finds, with both on a starting guess that a learned potential had relaxed and DFT hadn't."]}}